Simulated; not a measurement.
{"material": "TiAl on InAlP₂(110)", "family": "semiconductors under one contact", "design": {"semiconductor": "InAlP2", "face": "(110)", "contact": "TiAl"}, "name": "TiAl on InAlP₂(110)", "semiconductor": "InAlP2", "semiconductor_face": "(110)", "contact": "TiAl", "contact_structure": "L1₀", "contact_space_group": "P4/mmm", "spin": "none, so any magnetic order is left out", "terminating_element": null, "segregated_element": null, "method": "Periodic cells of alternating semiconductor and contact, each with two interfaces and its own orientation of the contact, which takes the strain. The learned potential PET-MAD chose each cell's endings and arrangement. Our DFT code then relaxed all but the semiconductor's middle in r²SCAN (with that build's own PAW datasets, at 480 eV). That build's own runs of the bulk crystals set its energies and levels against tables of the crystals' lattices, energies of formation and HSE06 band edges. Those tables and the comparison with measurements were made beforehand, with older builds of our DFT code. A barrier joins r²SCAN's Fermi level to the bulk's HSE06 band edges through the electrostatic potential in that middle, with spin–orbit coupling in the valence edge. It and the interface energy are means of the cell's two interfaces. The interface energy is against the bulk semiconductor and the strained contact, whose strain energy is the learned potential's, at the chemical potentials given, which are in the middle of any range that is left free, and against the pure element for any added atoms. That with no reservoir has each cell at the potentials that favour it least, of those that the two crystals allow with the difference between the two mixed elements held as given. A relaxation has settled once its forces are under 0.12 eV/Å and the next step promises under 0.03 eV, or once they are under 0.35 eV/Å and two steps have gained under 0.03 eV.", "check_against_measurements": {"summary": "The calculated electron barriers were compared with 84 published values, for cleanly laid metals and a few silicides on 16 semiconductors, and their difference between two semiconductors under one contact was 0.42 eV off (root mean square), or 0.38 eV without two partly finished cases. Diamond, SiC, GaN and ZnO were then set aside, as their barriers had been 0.6 to 1.2 eV off in separate checks of changing the contact, and on the other eleven it was 0.30 eV off, against 0.58 eV for predicting none, with barriers that were 0.16 eV too low on average, and nearly 0.4 eV on ZnS, ZnTe and CdTe. The difference between two contacts on one III–V crystal was worse than predicting none, and so was that between two nitrides or other such compounds on Si or Ge. On Ge, counting a later comparison, six of the seven contacts that were calculated under 0.35 eV measure 0.49 to 0.60. The ordered alloys, InAs, GaSb, AlSb, AlP, BP, BAs, BeTe, CdSe, the polar faces of CdS, compound contacts on any of these but Si and Ge, hole barriers, interface energies and the effect of changing the face are unchecked.", "properties": {"electron barrier": {"bar": "missed, with an error in a change of 0.42 eV, against a bar of 0.40 and 1.50 for predicting no change, once two partly finished cases are counted", "least_change_taken_as_resolved": "0.45 eV"}}, "failed": {"a barrier's change between two contacts on one III–V crystal": "an error in a change of 0.22 eV, against a bar of 0.40 and 0.17 for predicting no change", "a barrier's change between two nitrides or other such compounds on Si or Ge": "an error in a change of 0.36 eV, against a bar of 0.40 and 0.26 for predicting no change"}}, "notes": ["every interface is clean and at 0 K; the search lets the outer 3 to 4 Å of each crystal mix, which for a reactive metal can take up most or all of the contact, as that may be only 11 Å thick", "the search is short and can miss the lowest arrangement, and the barriers have no image lowering or band bending", "the k-mesh is shifted to leave out the zone's centre, so states at a band's very edge aren't sampled; a negative barrier means that the Fermi level lies in the band, and its size is rough", "VASP supplied the band edges' small steps from the k-mesh to the true extrema, and the spin–orbit shift", "the two mixed elements' chemical potentials differ as the energies of formation of InP and AlP do, or as nearly as the contact allows", "InAlP₂ is an ordered crystal, which stands for the alloy with equal parts"], "electron_barrier_eV": 0.79, "hole_barrier_eV": 1.44, "hse06_band_gap_eV": 2.23, "interface_energy_J_per_m2": null, "interface_energy_with_no_reservoir_J_per_m2": null, "values_are": "means over the cells", "cells_without_a_result": 0, "barrier_standard_error_eV": 0.1, "barrier_standard_error_is": "from the 0.14 eV by which such a contact's cells usually scatter", "chemical_potentials_against_the_elements_eV": {"In": -0.08, "Al": -0.82, "P": -0.64, "Ti": -0.08}, "cells": [{"contact_face": "(110)", "contact_strains_percent": [1.2, -1.3], "area_angstrom2": 45.7, "formula": "Al28In10P26Ti20", "electron_barrier_eV": 0.75, "hole_barrier_eV": 1.48, "interface_energy_J_per_m2": null, "k_mesh": [4, 4, 1], "largest_force_eV_per_angstrom": 0.033, "relaxation_settled": true, "thickest_mixed_layer_angstrom": 0.0, "contact_atoms": 36, "contact_atoms_over_3.6_angstrom_from_the_semiconductors": 20, "structure_from_the_learned_potential": {"lattice_angstrom": [[4.012, 5.692, 0.0], [-4.012, 5.692, 0.0], [-0.009, -5.717, 36.178]], "species": ["Ti", "Ti", "Ti", "Ti", "Al", "Al", "Al", "Al", "Ti", "Ti", "Ti", "Ti", "P", "P", "P", "P", "Al", "Al", "In", "In", "P", "P", "Al", "P", "Al", "P", "In", "In", "P", "P", "Al", "P", "Al", "P", "In", "In", "P", "P", "Al", "P", "Al", "P", "In", "In", "P", "P", "Al", "P", "Al", "P", "P", "P", "In", "In", "Al", "Al", "P", "P", "P", "P", "Ti", "Ti", "Ti", "Ti", "Al", "Al", "Al", "Al", "Ti", "Ti", "Ti", "Ti", "Al", "Al", "Al", "Al", "Ti", "Ti", "Ti", "Ti", "Al", "Al", "Al", "Al"], "cartesian_positions_angstrom": [[-1.999, 8.473, -15.27], [2.013, 8.473, -15.27], [2.013, 5.64, -15.26], [-1.998, 5.64, -15.26], [0.007, 4.199, -13.958], [0.007, 9.891, -13.958], [0.006, 1.334, -13.848], [0.006, 7.026, -13.848], [-2.0, 8.411, -12.372], [2.012, 8.41, -12.372], [-2.001, 5.55, -12.366], [2.011, 5.55, -12.366], [0.006, 9.764, -11.549], [0.006, 4.072, -11.549], [2.012, 7.045, -10.22], [-2.0, 7.045, -10.22], [0.007, 11.467, -9.891], [0.007, 5.775, -9.891], [2.01, 8.516, -8.073], [-2.002, 8.516, -8.073], [0.005, 4.376, -7.987], [0.005, 10.068, -7.987], [-4.012, 5.692, -6.018], [-2.006, 6.986, -6.018], [0.0, 5.692, -6.018], [2.006, 6.986, -6.018], [2.006, 2.846, -4.012], [-2.006, 2.846, -4.012], [0.0, 10.09, -4.012], [0.0, 4.398, -4.012], [-4.012, 5.692, -2.006], [-2.006, 6.986, -2.006], [0.0, 5.692, -2.006], [2.006, 6.986, -2.006], [2.006, 2.846, -0.0], [-2.006, 2.846, -0.0], [0.0, 10.09, 0.0], [-0.0, 4.398, 0.0], [-4.012, 5.692, 2.006], [-2.006, 6.986, 2.006], [0.0, 5.692, 2.006], [2.006, 6.986, 2.006], [2.006, 2.846, 4.012], [-2.006, 2.846, 4.012], [0.0, 10.09, 4.012], [-0.0, 4.398, 4.012], [-4.012, 5.692, 6.018], [-2.006, 6.986, 6.018], [0.0, 5.692, 6.018], [2.006, 6.986, 6.018], [-0.003, 4.369, 7.982], [-0.003, 10.061, 7.982], [-2.01, 8.511, 8.075], [2.002, 8.511, 8.075], [-0.005, 5.764, 9.888], [-0.005, 11.456, 9.888], [-2.011, 7.031, 10.214], [2.0, 7.031, 10.214], [-0.006, 4.059, 11.543], [-0.006, 9.751, 11.543], [2.001, 5.539, 12.359], [-2.011, 5.539, 12.359], [2.003, 8.396, 12.366], [-2.009, 8.396, 12.366], [-0.005, 1.319, 13.839], [-0.005, 7.011, 13.839], [-0.003, 9.877, 13.952], [-0.003, 4.185, 13.952], [-2.009, 5.621, 15.253], [2.003, 5.621, 15.253], [-2.008, 8.453, 15.26], [2.004, 8.453, 15.26], [-0.003, 1.348, 16.664], [-0.003, 4.195, 16.693], [-0.003, 7.04, 16.664], [-0.003, 9.887, 16.693], [-2.008, 8.456, 18.084], [2.003, 5.627, 18.085], [2.004, 8.456, 18.084], [-2.008, 5.627, 18.085], [-0.003, 1.345, 19.504], [-0.003, 4.193, 19.474], [-0.003, 7.037, 19.504], [-0.003, 9.885, 19.474]]}, "structure_relaxed_in_r2scan": {"lattice_angstrom": [[4.012, 5.692, 0.0], [-4.012, 5.692, 0.0], [-0.011, -5.695, 36.174]], "species": ["Ti", "Ti", "Ti", "Ti", "Al", "Al", "Al", "Al", "Ti", "Ti", "Ti", "Ti", "P", "P", "P", "P", "Al", "Al", "In", "In", "P", "P", "Al", "P", "Al", "P", "In", "In", "P", "P", "Al", "P", "Al", "P", "In", "In", "P", "P", "Al", "P", "Al", "P", "In", "In", "P", "P", "Al", "P", "Al", "P", "P", "P", "In", "In", "Al", "Al", "P", "P", "P", "P", "Ti", "Ti", "Ti", "Ti", "Al", "Al", "Al", "Al", "Ti", "Ti", "Ti", "Ti", "Al", "Al", "Al", "Al", "Ti", "Ti", "Ti", "Ti", "Al", "Al", "Al", "Al"], "cartesian_positions_angstrom": [[-2.0, 8.461, -15.274], [2.011, 8.461, -15.274], [2.011, 5.62, -15.254], [-2.001, 5.62, -15.254], [0.005, 4.19, -13.945], [0.005, 9.882, -13.945], [0.005, 1.325, -13.828], [0.005, 7.017, -13.828], [-2.001, 8.4, -12.369], [2.011, 8.4, -12.369], [-2.001, 5.529, -12.366], [2.011, 5.529, -12.366], [0.005, 9.748, -11.536], [0.005, 4.056, -11.536], [2.011, 7.048, -10.198], [-2.001, 7.048, -10.198], [0.005, 11.46, -9.918], [0.005, 5.768, -9.918], [2.009, 8.522, -8.075], [-2.003, 8.522, -8.075], [0.003, 4.388, -7.985], [0.003, 10.08, -7.985], [-4.012, 5.692, -6.018], [-2.006, 6.986, -6.018], [0.0, 5.692, -6.018], [2.006, 6.986, -6.018], [2.006, 2.846, -4.012], [-2.006, 2.846, -4.012], [0.0, 10.09, -4.012], [0.0, 4.398, -4.012], [-4.012, 5.692, -2.006], [-2.006, 6.986, -2.006], [0.0, 5.692, -2.006], [2.006, 6.986, -2.006], [2.006, 2.846, 0.0], [-2.006, 2.846, 0.0], [0.0, 10.09, 0.0], [0.0, 4.398, 0.0], [-4.012, 5.692, 2.006], [-2.006, 6.986, 2.006], [0.0, 5.692, 2.006], [2.006, 6.986, 2.006], [2.006, 2.846, 4.012], [-2.006, 2.846, 4.012], [0.0, 10.09, 4.012], [0.0, 4.398, 4.012], [-4.012, 5.692, 6.018], [-2.006, 6.986, 6.018], [0.0, 5.692, 6.018], [2.006, 6.986, 6.018], [-0.003, 4.384, 7.983], [-0.003, 10.076, 7.983], [-2.009, 8.519, 8.076], [2.003, 8.519, 8.076], [-0.005, 5.762, 9.917], [-0.005, 11.454, 9.917], [-2.01, 7.041, 10.195], [2.001, 7.041, 10.195], [-0.005, 4.047, 11.533], [-0.005, 9.739, 11.533], [2.001, 5.52, 12.364], [-2.011, 5.52, 12.364], [2.001, 8.39, 12.368], [-2.011, 8.39, 12.368], [-0.005, 1.316, 13.825], [-0.005, 7.008, 13.825], [-0.005, 9.872, 13.942], [-0.005, 4.18, 13.942], [-2.011, 5.613, 15.251], [2.001, 5.613, 15.251], [-2.011, 8.453, 15.272], [2.001, 8.453, 15.272], [-0.005, 1.339, 16.668], [-0.005, 4.192, 16.702], [-0.005, 7.031, 16.668], [-0.005, 9.884, 16.702], [-2.011, 8.451, 18.086], [2.001, 5.623, 18.085], [2.001, 8.451, 18.086], [-2.011, 5.623, 18.085], [-0.005, 1.341, 19.502], [-0.005, 4.193, 19.469], [-0.005, 7.033, 19.502], [-0.005, 9.885, 19.469]]}}, {"contact_face": "(001)", "contact_strains_percent": [1.2, -4.9], "area_angstrom2": 45.7, "formula": "Al30In12P28Ti27", "electron_barrier_eV": 0.83, "hole_barrier_eV": 1.4, "interface_energy_J_per_m2": null, "rough_electron_barriers_at_the_semiconductors_upper_and_lower_faces_from_the_field_in_its_middle_eV": [0.74, 0.92], "depth_of_the_deepest_atom_whose_bonding_differs_from_the_bulks_angstrom": 4.0, "k_mesh": [6, 4, 1], "largest_force_eV_per_angstrom": 0.083, "relaxation_settled": true, "thickest_mixed_layer_angstrom": 1.4, "contact_atoms": 45, "contact_atoms_over_3.6_angstrom_from_the_semiconductors": 29, "structure_from_the_learned_potential": {"lattice_angstrom": [[0.0, 5.692, 0.0], [-8.024, 0.0, 0.0], [0.789, 1.282, 40.352]], "species": ["Al", "Al", "Al", "Al", "Al", "Al", "Ti", "Ti", "Ti", "Ti", "Ti", "Ti", "P", "P", "P", "P", "Ti", "Al", "Al", "In", "In", "P", "P", "Al", "P", "Al", "P", "In", "In", "P", "P", "Al", "P", "Al", "P", "In", "In", "P", "P", "Al", "P", "Al", "P", "In", "In", "P", "P", "Al", "P", "Al", "P", "P", "P", "In", "In", "Al", "Al", "P", "P", "In", "In", "Ti", "Ti", "P", "P", "P", "P", "Ti", "Ti", "Ti", "Ti", "Ti", "Ti", "Al", "Al", "Al", "Al", "Al", "Al", "Ti", "Ti", "Ti", "Ti", "Ti", "Ti", "Al", "Al", "Al", "Al", "Al", "Al", "Ti", "Ti", "Ti", "Ti", "Ti", "Ti"], "cartesian_positions_angstrom": [[-4.591, 5.691, -14.706], [-4.582, 2.879, -14.688], [-7.286, 2.851, -14.686], [-7.293, 5.677, -14.66], [-1.911, 5.677, -14.664], [-1.914, 2.844, -14.668], [-5.923, 1.455, -12.699], [-5.936, 4.294, -12.628], [-3.265, 1.415, -12.621], [-3.297, 4.33, -12.546], [-0.549, 1.396, -12.447], [-0.582, 4.157, -12.493], [-4.855, 5.829, -10.937], [-6.955, 2.775, -10.913], [-1.766, 5.657, -10.91], [-2.145, 2.807, -10.945], [-4.458, 2.806, -10.283], [-7.309, 5.35, -10.365], [-3.298, 6.175, -9.183], [-1.925, 2.875, -8.133], [-6.172, 2.739, -8.071], [-7.952, 4.544, -8.097], [-3.993, 4.308, -7.936], [-4.012, 0.0, -6.018], [-6.018, 1.294, -6.018], [-8.024, 0.0, -6.018], [-2.006, 1.294, -6.018], [-6.018, 2.846, -4.012], [-2.006, 2.846, -4.012], [-4.012, 4.398, -4.012], [-8.024, 4.398, -4.012], [-4.012, 0.0, -2.006], [-6.018, 1.294, -2.006], [-8.024, 0.0, -2.006], [-2.006, 1.294, -2.006], [-6.018, 2.846, -0.0], [-2.006, 2.846, -0.0], [-4.012, 4.398, 0.0], [-8.024, 4.398, 0.0], [-4.012, 0.0, 2.006], [-6.018, 1.294, 2.006], [-8.024, 0.0, 2.006], [-2.006, 1.294, 2.006], [-6.018, 2.846, 4.012], [-2.006, 2.846, 4.012], [-4.012, 4.398, 4.012], [-8.024, 4.398, 4.012], [-4.012, 0.0, 6.018], [-6.018, 1.294, 6.018], [-8.024, 0.0, 6.018], [-2.006, 1.294, 6.018], [-8.003, 4.373, 7.97], [-4.041, 4.39, 8.023], [-2.025, 2.891, 7.988], [-6.008, 2.773, 8.118], [-0.057, 5.817, 9.844], [-3.977, 5.704, 9.998], [-2.042, 1.453, 10.119], [-6.008, 1.268, 10.243], [-7.943, 3.766, 11.586], [-3.974, 3.718, 12.158], [-1.994, 0.242, 12.282], [-6.179, 1.814, 12.745], [-0.488, 1.656, 13.343], [-3.895, 1.15, 13.594], [-6.242, 4.179, 13.674], [-1.421, 4.17, 13.756], [-7.88, 5.699, 15.078], [-2.376, 2.487, 15.158], [-7.723, 2.886, 15.29], [-5.044, 2.708, 15.292], [-2.615, 5.437, 15.351], [-5.216, 5.578, 15.353], [-1.122, 1.271, 17.324], [-6.495, 1.323, 17.346], [-1.133, 4.135, 17.352], [-3.805, 4.06, 17.357], [-6.489, 4.188, 17.375], [-3.802, 1.274, 17.382], [-5.138, 2.707, 19.438], [-2.466, 2.683, 19.45], [-7.822, 2.726, 19.411], [-5.154, 5.553, 19.427], [-2.468, 5.528, 19.409], [-7.822, 5.573, 19.454], [-6.481, 4.131, 21.514], [-3.808, 4.128, 21.514], [-1.133, 4.127, 21.513], [-6.481, 1.294, 21.514], [-3.808, 1.278, 21.514], [-1.133, 1.284, 21.512], [-5.149, 2.709, 23.607], [-2.464, 2.705, 23.596], [-7.819, 2.699, 23.593], [-5.145, 5.556, 23.592], [-2.469, 5.551, 23.586], [-7.821, 5.546, 23.589]]}, "structure_relaxed_in_r2scan": {"lattice_angstrom": [[0.0, 5.692, 0.0], [-8.024, 0.0, 0.0], [0.847, 1.251, 40.379]], "species": ["Al", "Al", "Al", "Al", "Al", "Al", "Ti", "Ti", "Ti", "Ti", "Ti", "Ti", "P", "P", "P", "P", "Ti", "Al", "Al", "In", "In", "P", "P", "Al", "P", "Al", "P", "In", "In", "P", "P", "Al", "P", "Al", "P", "In", "In", "P", "P", "Al", "P", "Al", "P", "In", "In", "P", "P", "Al", "P", "Al", "P", "P", "P", "In", "In", "Al", "Al", "P", "P", "In", "In", "Ti", "Ti", "P", "P", "P", "P", "Ti", "Ti", "Ti", "Ti", "Ti", "Ti", "Al", "Al", "Al", "Al", "Al", "Al", "Ti", "Ti", "Ti", "Ti", "Ti", "Ti", "Al", "Al", "Al", "Al", "Al", "Al", "Ti", "Ti", "Ti", "Ti", "Ti", "Ti"], "cartesian_positions_angstrom": [[-4.646, 5.711, -14.778], [-4.632, 2.812, -14.755], [-7.35, 2.848, -14.78], [-7.353, 5.741, -14.755], [-1.978, 5.726, -14.745], [-1.972, 2.844, -14.741], [-6.01, 1.412, -12.736], [-5.994, 4.255, -12.852], [-3.344, 1.355, -12.609], [-3.316, 4.286, -12.673], [-0.631, 1.582, -12.511], [-0.623, 4.309, -12.613], [-4.933, 5.6, -11.046], [-6.97, 2.862, -10.992], [-1.629, 5.699, -10.905], [-2.228, 2.832, -11.014], [-4.494, 3.148, -10.28], [-7.315, 5.237, -10.364], [-3.399, 6.301, -9.375], [-1.949, 2.876, -8.158], [-6.047, 2.685, -8.076], [-7.898, 4.467, -8.07], [-3.948, 4.44, -7.995], [-4.012, 0.0, -6.018], [-6.018, 1.294, -6.018], [-8.024, 0.0, -6.018], [-2.006, 1.294, -6.018], [-6.018, 2.846, -4.012], [-2.006, 2.846, -4.012], [-4.012, 4.398, -4.012], [-8.024, 4.398, -4.012], [-4.012, 0.0, -2.006], [-6.018, 1.294, -2.006], [-8.024, 0.0, -2.006], [-2.006, 1.294, -2.006], [-6.018, 2.846, 0.0], [-2.006, 2.846, 0.0], [-4.012, 4.398, 0.0], [-8.024, 4.398, 0.0], [-4.012, 0.0, 2.006], [-6.018, 1.294, 2.006], [-8.024, 0.0, 2.006], [-2.006, 1.294, 2.006], [-6.018, 2.846, 4.012], [-2.006, 2.846, 4.012], [-4.012, 4.398, 4.012], [-8.024, 4.398, 4.012], [-4.012, 0.0, 6.018], [-6.018, 1.294, 6.018], [-8.024, 0.0, 6.018], [-2.006, 1.294, 6.018], [-8.005, 4.371, 7.962], [-4.034, 4.406, 8.03], [-2.031, 2.876, 8.012], [-5.997, 2.784, 8.114], [-0.06, 5.83, 9.838], [-3.961, 5.731, 10.01], [-2.018, 1.456, 10.142], [-6.011, 1.298, 10.243], [-7.996, 3.666, 11.434], [-3.952, 3.764, 12.272], [-2.0, 0.222, 12.388], [-6.245, 1.815, 12.763], [-0.513, 1.684, 13.353], [-3.906, 1.205, 13.536], [-6.235, 4.135, 13.622], [-1.34, 4.098, 13.755], [-7.975, 5.686, 15.039], [-2.3, 2.355, 15.096], [-7.65, 2.859, 15.291], [-4.99, 2.707, 15.277], [-2.68, 5.336, 15.275], [-5.291, 5.594, 15.26], [-1.128, 1.228, 17.314], [-6.487, 1.308, 17.344], [-1.136, 4.09, 17.332], [-3.81, 4.043, 17.348], [-6.489, 4.189, 17.361], [-3.806, 1.232, 17.358], [-5.132, 2.692, 19.431], [-2.466, 2.643, 19.438], [-7.817, 2.712, 19.393], [-5.16, 5.536, 19.422], [-2.478, 5.487, 19.38], [-7.829, 5.567, 19.446], [-6.486, 4.119, 21.485], [-3.808, 4.105, 21.486], [-1.138, 4.11, 21.482], [-6.486, 1.279, 21.487], [-3.808, 1.24, 21.489], [-1.137, 1.254, 21.484], [-5.153, 2.686, 23.537], [-2.475, 2.666, 23.542], [-7.824, 2.701, 23.548], [-5.141, 5.531, 23.567], [-2.469, 5.515, 23.57], [-7.821, 5.548, 23.543]]}}], "notes_on_the_results": {"why_null": "Values of interface_energy_J_per_m2 and interface_energy_with_no_reservoir_J_per_m2 that aren't known to be sound are left out.", "notes": ["the barrier is that of the arrangements found, and another search could give a different one", "the search could add or remove atoms at the chemical potentials given, as if from a reservoir"]}, "run_times": ["structure search with the learned potential PET-MAD, 4 runs (84 to 186 atoms): 446 to 1,004 s each on 16 vCPUs (AMD EPYC, Intel Xeon).", "r²SCAN relaxation of a contact's cell in our DFT code, 2 runs (84 to 97 atoms): 28 to 105 s each on 16 vCPUs (AMD EPYC).", "r²SCAN single point of a contact's cell in our DFT code, 2 runs (84 to 97 atoms): 25 to 57 s each on 16 vCPUs (AMD EPYC).", "r²SCAN single point of the bulk semiconductor in our DFT code (4 atoms): 7 s on 16 vCPUs (Intel Xeon).", "r²SCAN single points of the bulk references in our DFT code, 4 runs (1 to 4 atoms): 6 to 12 s each on 8 vCPUs (AMD EPYC, Intel Xeon).", "r²SCAN single points of the bulk references in our DFT code, 2 runs (1 to 2 atoms): 5 to 6 s each on 16 vCPUs (AMD EPYC)."]}